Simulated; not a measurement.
{"formula": "KCaNpBr6", "space_group": "P-31c", "property": "Bader charges", "method": {"name": "r²SCAN+U (U = 1 eV on Np), with Bader's analysis of the density", "program": "our DFT code", "known_error": "In our tests on over 100 crystals, our DFT code's and VASP's mean charges of an element differed by 0.01 e in the median, and by about 0.3 e at most, in perchlorates, where our DFT code's match a calculation with all the electrons."}, "notes": ["A Bader charge is not an oxidation state: in a salt it's usually smaller, and in an alloy it also counts how the atoms share the space.", "Our own script averages the atoms' charges, and gives any maximum of the density on a bond between two like atoms of a non-metal or metalloid to those atoms.", "The values leave out spin–orbit coupling.", "The remaining notes are on the crystal's structure and ground state.", "The ground state's moments on neptunium are the spins alone, without the orbital moments that spin–orbit coupling brings. The real moments on neptunium, and their order, may be quite different, or they may vanish.", "With spin–orbit coupling a gap in r²SCAN+U is usually too narrow, so it needn't be nearer the real one than the gap without.", "r²SCAN+U can choose the wrong magnetic order, or give one to a crystal that really has none."], "caution": "The crystal's structure or ground state is in some doubt; see the notes after the results.", "values": {"mean_charges_e": {"K": 0.87, "Ca": 1.57, "Np": 2.01, "Br": -0.74}, "mean_basin_volumes_Å3": {"K": 23.4, "Ca": 13.8, "Np": 22.4, "Br": 45.2}}, "structure": {"cell": {"a": 7.557, "c": 13.907}, "sites": [["K", "2b", 0, 0, 0], ["Ca", "2c", "1/3", "2/3", 0.25], ["Np", "2d", "2/3", "1/3", 0.25], ["Br", "12i", -0.0021, 0.3621, 0.6335]], "relaxed_in": "r²SCAN+U (U = 1 eV on Np)", "starting_structure": "a calculated one from the Alexandria database"}, "ground_state": {"method": "r²SCAN+U", "program": "our DFT code", "energy_above_hull_meV_per_atom": 24, "magnetic_order": "ferromagnetic", "kind_of_order_is_decided_in_this_method": false}, "notes_on_the_results": {"notes": ["The basins leave out 4% of the cell, where the density is under 0.001 electrons per bohr³.", "The remaining notes are on the crystal's structure and ground state.", "The magnetic order is undecided, since the lowest states are too close to rank with confidence. The spins lie 7.6 Å or more apart and hardly couple, so they would be paramagnetic at all but the lowest temperatures."]}, "run_times": {"this_property": ["Our DFT code, r²SCAN+U single point with Bader charges (18 atoms, 75 k-points, spin-polarised): 34 s on 16 vCPUs (Intel Xeon)."]}}